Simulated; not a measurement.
{"formula": "MgSe2", "space_group": "Pa-3", "property": "spin–orbit splittings at the band edges", "method": {"name": "r²SCAN with spin–orbit coupling", "program": "dft", "known_error": "In our tests on 11 semiconductors with no atom heavier than tellurium, r²SCAN's split-off energies were typically 5% under the measured ones (in Carrier and Wei, arXiv:cond-mat/0403409), while its gaps are usually too narrow, and its spin splittings have had only one test against measurement (Sakano et al., arXiv:1205.3005)."}, "notes": ["The bands, and so the gap, were made self-consistent with spin–orbit coupling, with no atom moved.", "The crystal has an inversion, which with time reversal keeps every level twofold, so no band's spins are split.", "Coordinates of k are in the reciprocal axes of the conventional cell.", "The remaining notes are on the crystal's structure and ground state.", "The gap in r²SCAN is typically 20 to 30% too narrow, by our tests."], "values": {"r²SCAN_gap_without_the_coupling_eV": 2.08, "r²SCAN_gap_with_the_coupling_eV": 2.07, "valence_top_at": "near k = (0.1, 0, 0)", "conduction_bottom_at": "near k = (0.25, 0.25, 0.24)", "valence_spin_splitting_meV": 0, "valence_spin_splitting_coefficient_α_eV_Å": 0, "conduction_spin_splitting_meV": 0, "conduction_spin_splitting_coefficient_α_eV_Å": 0}, "structure": {"cell": {"a": 6.473}, "sites": [["Mg", "4a", 0, 0, 0], ["Se", "8c", 0.394, 0.394, 0.394]], "relaxed_in": "r²SCAN", "starting_structure": "a calculated one from the Materials Project"}, "ground_state": {"method": "r²SCAN", "program": "dft", "energy_above_hull_meV_per_atom": 0, "magnetic_order": "none"}, "notes_on_the_results": {"notes": ["Without the coupling, neither edge is a threefold level that lies clear of the other bands, so no split-off energy is given."]}, "run_times": {"this_property": ["r²SCAN+SOC single point with band energies (12 atoms, 32 k-points, with a search for the band edges): 1.8 min on 16 vCPUs (AMD EPYC)."]}}